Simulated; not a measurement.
{"formula": "YbGa2Se4", "space_group": "Cccm", "property": "plasma frequency and Fermi velocity", "method": {"name": "r²SCAN+rVV10", "program": "The DFT code and BoltzTraP2 26.3.1", "known_error": "In our tests on 28 metals, its plasma frequencies missed the measured ones by 13% in the median and were mostly too high, most of all in the magnets Fe and FeSn, at 1.7 and 2.6 times the measured."}, "notes": ["BoltzTraP2 interpolated the bands from 280 irreducible k-points. The sums over the Fermi surface are at 300 K, without spin–orbit coupling. The plasma frequency is Drude's, unscreened. All electrons are taken to have one mean free path λ, which isn't calculated. Correlations that make electrons heavier are left out.", "r²SCAN+rVV10 puts ytterbium's filled 4f states too high, so the real crystal may be a semiconductor, with no Fermi surface.", "The remaining notes are on the crystal's structure and ground state.", "r²SCAN binds trivalent Yb too weakly, by about 0.6 eV for each Yb atom beyond its usual error, and divalent YbCl₂ by 0.4, in our tests against measurement."], "caution": "Some of these results are doubtful; see the notes after them.", "values": {"plasma_frequency_eV": 0.57, "rms_fermi_velocity_1e5_m_per_s": 1.61, "resistivity_times_mean_free_path_1e-16_ohm_m2": 505, "lowest_plasma_frequency_eV": 0.49, "highest_plasma_frequency_eV": 0.64, "resistivity_times_mean_free_path_along_best_axis_1e-16_ohm_m2": 420, "resistivity_times_mean_free_path_along_worst_axis_1e-16_ohm_m2": 613}, "structure": {"cell": {"a": 6.275, "b": 10.412, "c": 10.464}, "sites": [["Yb", "4a", 0, 0, 0.25], ["Ga", "8l", 0.0019, 0.2651, 0], ["Se", "8k", 0.25, 0.25, 0.1769], ["Se", "8l", 0.228, 0.9259, 0]], "relaxed_in": "r²SCAN+rVV10", "starting_structure": "a calculated one from the Materials Project"}, "ground_state": {"method": "r²SCAN+rVV10", "program": "dft", "energy_above_hull_meV_per_atom": 21, "magnetic_order": "none"}, "notes_on_the_results": {"notes": ["The plasma frequency is 0.64 eV along a, 0.55 along c and 0.49 along b, with a root mean square of 0.57. On their own k-mesh, these sums have 0.12 states per eV and atom at the Fermi level.", "The resistivity times λ is 420 × 10⁻¹⁶ Ω m² along a, 519 along c and 613 along b, with a harmonic mean of 505.", "In this method it has few carriers, whose number rests on a slight overlap of the bands, so these figures are only rough.", "The remaining notes are on the crystal's structure and ground state.", "r²SCAN puts ytterbium's filled 4f states too high, which often closes a gap. In that functional the crystal's electrons nearly fill whole bands, so the real one may well be a semiconductor.", "Spin–orbit coupling takes the ground state's density of states at the Fermi level from 0.20 to 0.00 per eV per atom."]}, "run_times": {"this_property": ["r²SCAN+rVV10 single point with band energies, 5 runs (14 atoms, 144 k-points): from 26 s (bands at 55 k-points) to 59 s (bands at 320 k-points) on 16 vCPUs (AMD EPYC), summing to 3.6 min.", "BoltzTraP2, band interpolation and Boltzmann transport, 3 runs (14 atoms, 16 bands): from 4 s (55 irreducible k-points) to 8 s (280 irreducible k-points) on 4 vCPUs (AMD EPYC), summing to 17 s.", "Together these used 58 vCPU-minutes."]}}